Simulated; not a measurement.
{"what": "The passage of one Hf atom through monolayer 1H-MoSe₂ with no defect.", "series": ["Metals through monolayer 1H-MoSe₂ with no defect (the metal changes)", "Hf through openings in monolayer 1H-MoSe₂ (the opening changes)", "Hf through sheets with no defect (the sheet changes)"], "method": "Plane-wave PAW DFT in our DFT code, with a smooth cutoff about 450 eV, Gaussian smearing of 0.01 eV, a dipole correction and a search for lower electronic states at each minimum and top. Structures, and every value that names no other method, are from r²SCAN+rVV10 on Γ alone, at its own lattice constant. The values of HSE06+rVV10, rev-vdW-DF2, RPBE are single points at those structures, and not their own minima or saddles. HSE06's rVV10 has our DFT code's own fitted damping. RPBE has no dispersion. Each value under energies includes the change that r²SCAN+rVV10 gave on a Γ-centred 3×3 k-mesh. The periodic cell is neutral, with one guest, and the sheet free-standing, with no substrate, metal film or field. Energies are static, with no zero-point or thermal terms, and with collinear spin and no spin–orbit coupling.", "search": "The learned potential PET-MAD-S 1.6 proposed the structures: it dropped the atom on up to ten spots of each face (or of one, where they're alike) and put it at 16 random places in the sheet, all within 2.5 Å of the cell's middle, and relaxed 10 ways through, of which 3 had their minima relaxed in DFT. The minima and tops given here were then relaxed in r²SCAN+rVV10, with every atom free and the cell fixed, the tops by a climbing elastic band. The atom was also dropped on any of the usual sites that those lacked in r²SCAN+rVV10 itself. The path is the lowest over all those hops, which may be joined through copies by symmetry. Hops that looked far lower than the highest weren't climbed. No search was made for a path on which one of the sheet's atoms goes on in the guest's place, so a lower route may exist.", "lab_check": "The barriers are unchecked, as we found no measured one for a metal's passage through a known opening. Against related measurements, mostly on supported sheets or bulk crystals, r²SCAN+rVV10 missed two of our marks. Taking a top under the free atom's energy plus 0.3 eV as passable, it gave 4 of 5 reported outcomes (3 of them inferred with DFT's help), but not the only one that was blocked, Au at bilayer silica. For K on graphene it gave a binding 46% (0.46 eV) stronger, and a height just over 7% lower, than those on graphite, against marks of 25% and 7%. It met our marks on 6 bond lengths in graphene's holes (1.2% off on average; 4 are EXAFS fits of N-doped carbon powders) and on adatoms' sites and magnetism (5 of 6 right, but not Co's site).", "known_errors": "The search can miss a lower path or minimum. A second one, with other random starts and twice the effort, moved 5 of 58 random cases' barriers by over 0.1 eV: one down by 0.4 eV (53%), and four up by 8 to 14%. Another learned potential led DFT to a barrier over 0.1 eV lower in 2 of 27 (by 4 to 5%), and to such a deeper minimum in 1 of 28 (by 7% of its binding). Cells about twice as large moved 10 barriers by 0.05 eV on average (1.5% of their mean, but 45% of the smallest), and their binding energies by up to 7%, though the cases that depend most on the k-mesh weren't among them. In 4 cases VASP, on the same structures, differed by up to 0.02 eV in the barrier (at most 8%) and up to 0.13 eV in the binding energy (29% of that one).", "definitions": "A minimum counts if the guest has pulled none of the sheet's atoms from its place, or else only where no other was found. A landing is the lowest such one that an atom dropped from that side relaxed into, which can lie within the sheet, or at which the proposed paths stopped at over 2.2 Å from the middle on that side, if the way from there has the same top. A barrier is the path's top over that landing, so it leaves out the energy to get away again afterwards. The binding energy is the free atom's and the empty sheet's, less that of the deepest minimum that counts, which needn't lie on the path. A height is over the sheet's middle plane, as that lies about the atom. The solid metal is hcp Hf.", "doubts": ["Some of these results are doubtful; see the notes after them."], "empty_sheet": {"cell": "Mo27Se54", "unstrained_lattice_constant_A": 3.304, "faces_are_alike": true, "widest_straight_channel_radius_to_the_nuclei_A": 1.91, "cell_moment_muB": {"r²SCAN+rVV10": 0.0, "HSE06+rVV10": 0.0, "rev-vdW-DF2": 0.0, "RPBE": 0.0}, "highest_filled_and_lowest_empty_level_from_the_upper_vacuum_eV": {"r²SCAN+rVV10": [-5.58, -4.01], "HSE06+rVV10": [-5.81, -3.87]}}, "free_atom_moment_muB": {"r²SCAN+rVV10": 2.0, "HSE06+rVV10": 2.0, "rev-vdW-DF2": 2.0, "RPBE": 2.0}, "outcome": "A trap lies on the path, out of which the atom has to climb about 2.6 eV in r²SCAN+rVV10, more than the barrier from above. The highest hop stays outside the sheet, on one face, so the crossing itself is easier than the barrier. In r²SCAN+rVV10 the cell's moment is 4 μB at the upper landing and 2 at the top, so the barrier assumes that the spin changes freely on the way. In its deepest minimum the guest has taken the site of one Mo, which it has pushed 1.9 Å away. That minimum still counts, as that atom keeps at least half of its bonds.", "energies": {"barrier_from_above_eV": {"r²SCAN+rVV10": 0.31, "HSE06+rVV10": 0.29, "rev-vdW-DF2": 0.26, "RPBE": 0.32}, "binding_energy_eV": {"r²SCAN+rVV10": 3.68, "HSE06+rVV10": 4.33, "rev-vdW-DF2": 3.31, "RPBE": 2.32}, "top_over_the_free_atom_eV": {"r²SCAN+rVV10": -2.01, "HSE06+rVV10": -1.92, "rev-vdW-DF2": -1.84, "RPBE": -1.15}, "top_over_the_deepest_minimum_eV": {"r²SCAN+rVV10": 1.67, "HSE06+rVV10": 2.41, "rev-vdW-DF2": 1.47, "RPBE": 1.17}, "deepest_minimum_over_the_solid_metal_eV": {"r²SCAN+rVV10": 3.01}, "top_over_the_solid_metal_eV": {"r²SCAN+rVV10": 4.67}}, "agreement": {"barrier_from_above": "The 4 functionals span 0.06 eV (19% of r²SCAN+rVV10's value), and agree on the sign.", "binding_energy": "The 4 functionals span 2.01 eV (55% of r²SCAN+rVV10's value), and agree on the sign.", "top_over_the_free_atom": "The 4 functionals span 0.86 eV (43% of r²SCAN+rVV10's value), and agree on the sign."}, "landing_from_above": {"height_A": 3.3, "nearest_neighbours_A": {"Se": [2.54, 2.55, 2.6], "Mo": [3.31]}, "guest_hirshfeld_moment_muB": 1.91, "guest_bader_charge_e": 1.06, "largest_move_of_a_sheet_atom_A": 0.17, "cell_moment_muB": {"r²SCAN+rVV10": 4.0, "HSE06+rVV10": 4.0, "rev-vdW-DF2": 4.0, "RPBE": 4.0}, "highest_filled_and_lowest_empty_level_from_the_upper_vacuum_eV": {"r²SCAN+rVV10": [-4.17, -3.82], "HSE06+rVV10": [-4.38, -3.66]}}, "deepest_minimum": {"height_A": 0.0, "nearest_neighbours_A": {"Se": [2.5, 2.5, 2.87, 2.87, 2.87, 2.87], "Mo": [2.5, 2.96, 2.96, 3.41, 3.41]}, "guest_hirshfeld_moment_muB": 0.0, "guest_bader_charge_e": 1.67, "sheet_bonds_opened": ["Mo–Se from 2.53 to 4.57 Å", "Mo–Se from 2.53 to 4.57 Å"], "sheet_bonds_made": ["Mo–Se from 4.16 to 2.54 Å", "Mo–Se from 4.16 to 2.54 Å"], "largest_move_of_a_sheet_atom_A": 1.91, "cell_moment_muB": {"r²SCAN+rVV10": 0.0, "HSE06+rVV10": 0.0, "rev-vdW-DF2": 0.0, "RPBE": 0.0}, "highest_filled_and_lowest_empty_level_from_the_upper_vacuum_eV": {"r²SCAN+rVV10": [-5.24, -4.25], "HSE06+rVV10": [-5.62, -4.09]}}, "top_of_the_path": {"height_A": -2.93, "nearest_neighbours_A": {"Se": [2.48, 2.49, 2.49], "Mo": [2.9]}, "guest_hirshfeld_moment_muB": 0.24, "guest_bader_charge_e": 1.33, "largest_move_of_a_sheet_atom_A": 0.35, "cell_moment_muB": {"r²SCAN+rVV10": 2.0, "HSE06+rVV10": 2.0, "rev-vdW-DF2": 2.0, "RPBE": 2.0}, "highest_filled_and_lowest_empty_level_from_the_upper_vacuum_eV": {"r²SCAN+rVV10": [-4.52, -4.18], "HSE06+rVV10": [-4.7, -4.1]}, "energy_of_bending_the_sheet_alone_eV": 1.08}, "lower_minimum_with_an_atom_of_the_sheet_out_of_its_place": {"under_the_deepest_that_counts_eV": 0.89, "height_A": 2.22, "from_the_axis_A": 1.37, "nearest_neighbours_A": {"Se": [2.37, 2.8, 2.8], "Mo": [2.84, 2.84, 3.21]}, "sheet_bonds_opened": ["Mo–Se from 2.53 to 4.64 Å", "Mo–Se from 2.53 to 4.94 Å", "Mo–Se from 2.53 to 4.94 Å"]}, "path": {"about": "From above to below, in r²SCAN+rVV10, without the finer mesh. Energies count from the landing from above, and the images' include the smearing's entropy.", "steps": [{"minimum_eV": 0.0, "height_A": 3.3, "nearest_neighbours_A": {"Se": [2.54, 2.55, 2.6], "Mo": [3.31]}}, {"hop": "climbed", "top_eV": 0.29, "images_height_A": [3.3, 2.93, 2.73, 2.5, 2.42, 2.22, 2.22], "images_eV": [0.0, 0.29, 0.17, -0.1, -0.57, -2.07, -2.29], "images_cell_moment_muB": [4.0, 2.0, 2.0, 2.0, 2.0, 2.0, 2.0]}, {"minimum_eV": -2.29, "height_A": 2.22, "nearest_neighbours_A": {"Se": [2.37, 2.8, 2.8], "Mo": [2.84, 2.84, 3.21]}}, {"hop": "climbed", "top_eV": -0.31, "images_height_A": [2.22, 2.16, 1.98, 1.27, 1.22, 1.13, 0.67, 0.23, 0.0], "images_eV": [-2.29, -2.17, -2.02, -0.94, -0.51, -0.31, -0.54, -1.17, -1.41], "images_cell_moment_muB": [2.0, 0.0, 0.0, 0.0, 0.0, 0.0, 0.0, 0.0, 0.0]}, {"minimum_eV": -1.41, "height_A": 0.0, "nearest_neighbours_A": {"Se": [2.5, 2.5, 2.87, 2.87, 2.87, 2.87], "Mo": [2.5, 2.96, 2.96, 3.41, 3.41]}}, {"hop": "climbed", "top_eV": -0.31, "images_height_A": [0.0, -0.23, -0.68, -1.13, -1.22, -1.28, -1.98, -2.16, -2.22], "images_eV": [-1.41, -1.17, -0.54, -0.31, -0.57, -0.87, -2.01, -2.17, -2.29], "images_cell_moment_muB": [0.0, 0.0, 0.0, 0.0, 0.0, 0.0, 0.0, 0.0, 2.0]}, {"minimum_eV": -2.29, "height_A": -2.22, "nearest_neighbours_A": {"Se": [2.37, 2.8, 2.8], "Mo": [2.84, 2.84, 3.21]}}, {"hop": "climbed", "top_eV": 0.29, "images_height_A": [-2.22, -2.27, -2.44, -2.65, -2.93, -3.3], "images_eV": [-2.29, -1.75, -0.05, 0.07, 0.29, 0.0], "images_cell_moment_muB": [2.0, 2.0, 2.0, 2.0, 2.0, 4.0]}, {"minimum_eV": 0.0, "height_A": -3.3, "nearest_neighbours_A": {"Se": [2.54, 2.55, 2.6], "Mo": [3.31]}}]}, "structures": {"about": "Cartesian positions in Å, from r²SCAN+rVV10, of the guest and of 24 of the sheet's atoms about its way.", "cell": [[14.866, 8.583, 0.0], [-14.866, 8.583, 0.0], [0.0, 0.0, 17.0]], "empty": ["Mo 4.96 -0.95 0.00", "Mo 3.30 1.91 0.00", "Se 4.96 0.95 1.66", "Se 4.96 0.95 -1.66", "Mo 0.00 1.91 0.00", "Se 1.65 0.95 1.66", "Se 1.65 0.95 -1.66", "Se 0.00 3.81 1.66", "Se 0.00 3.81 -1.66", "Mo 0.00 -3.81 0.00", "Se 1.65 -4.77 1.66", "Se 1.65 -4.77 -1.66", "Mo -1.65 -0.95 0.00", "Se 0.00 -1.91 1.66", "Se 0.00 -1.91 -1.66", "Mo 3.30 -3.81 0.00", "Mo 1.65 -0.95 0.00", "Se 3.30 -1.91 1.66", "Se 3.30 -1.91 -1.66", "Se -3.30 -1.91 1.66", "Se -3.30 -1.91 -1.66", "Mo -3.30 1.91 0.00", "Se -1.65 0.95 1.66", "Se -1.65 0.95 -1.66"], "landing_from_above": ["Hf 1.71 -0.91 3.36", "Mo 4.97 -0.95 0.03", "Mo 3.31 1.92 0.03", "Se 4.97 0.96 1.68", "Se 4.95 0.95 -1.64", "Mo -0.03 1.92 0.00", "Se 1.64 1.07 1.78", "Se 1.65 0.95 -1.61", "Se -0.02 3.84 1.65", "Se 0.00 3.81 -1.67", "Mo 0.02 -3.85 0.00", "Se 1.66 -4.80 1.67", "Se 1.65 -4.78 -1.67", "Mo -1.67 -0.92 0.01", "Se -0.02 -1.93 1.70", "Se 0.03 -1.89 -1.60", "Mo 3.29 -3.86 -0.01", "Mo 1.68 -0.93 0.05", "Se 3.37 -1.97 1.75", "Se 3.29 -1.91 -1.61", "Se -3.32 -1.90 1.66", "Se -3.29 -1.90 -1.66", "Mo -3.31 1.91 -0.01", "Se -1.67 0.97 1.68", "Se -1.66 0.95 -1.66"], "deepest_minimum": ["Hf 1.13 -1.25 0.00", "Mo 5.39 -1.22 0.00", "Mo 3.29 2.42 0.00", "Se 4.96 0.96 1.66", "Se 4.96 0.96 -1.66", "Mo -0.09 1.93 0.00", "Se 1.64 1.04 1.64", "Se 1.64 1.04 -1.64", "Se -0.02 3.84 1.65", "Se -0.02 3.84 -1.65", "Mo -0.13 -3.93 0.00", "Se 1.59 -4.79 1.65", "Se 1.59 -4.79 -1.65", "Mo -1.81 -1.01 0.00", "Se -0.31 -2.09 1.86", "Se -0.31 -2.09 -1.86", "Mo 3.27 -3.91 0.00", "Mo 3.30 0.00 0.00", "Se 3.37 -1.97 1.64", "Se 3.37 -1.97 -1.64", "Se -3.43 -1.96 1.67", "Se -3.43 -1.96 -1.67", "Mo -3.33 1.87 0.00", "Se -1.70 0.91 1.65", "Se -1.70 0.91 -1.65"], "top_of_the_path": ["Hf 1.66 -0.95 -3.12", "Mo 4.99 -0.91 -0.04", "Mo 3.36 1.92 -0.04", "Se 4.95 0.95 1.64", "Se 5.01 0.98 -1.70", "Mo -0.06 1.93 -0.03", "Se 1.65 0.90 1.51", "Se 1.64 1.20 -1.88", "Se 0.00 3.79 1.66", "Se -0.03 3.87 -1.65", "Mo 0.02 -3.87 -0.04", "Se 1.65 -4.77 1.64", "Se 1.66 -4.83 -1.70", "Mo -1.69 -0.91 -0.04", "Se 0.05 -1.88 1.51", "Se -0.21 -2.03 -1.91", "Mo 3.29 -3.88 -0.03", "Mo 1.65 -0.95 -0.22", "Se 3.25 -1.88 1.51", "Se 3.51 -2.04 -1.88", "Se -3.27 -1.89 1.65", "Se -3.36 -1.91 -1.65", "Mo -3.32 1.91 0.01", "Se -1.65 0.95 1.64", "Se -1.71 0.99 -1.70"]}, "notes_on_the_results": {"doubts": ["The top is a crossing of two electronic states, and not a smooth saddle. Other functionals would put that crossing elsewhere, so their single points there are probably too low.", "Another proposed path gave no reliable top, and could be lower."]}, "run_times": ["relaxation with r²SCAN+rVV10 in our DFT code (3 atoms): 7 s on 8 vCPUs (AMD EPYC).", "starting structures, relaxed by the learned potential PET-MAD-S 1.6 (81 atoms): 41 s on 4 vCPUs (AMD EPYC).", "r²SCAN+rVV10 relaxations in our DFT code, with searches for lower electronic states, 19 runs (81 to 82 atoms): 140 to 2,268 s each on 16 vCPUs (AMD EPYC, Intel Xeon, Intel Xeon Platinum 8488C).", "a search for resting places and paths, by the learned potential PET-MAD-S 1.6 (82 atoms): 2,042 s on 8 vCPUs (AMD EPYC).", "r²SCAN+rVV10 climbing elastic band in our DFT code, with a search for lower electronic states at its top, 17 runs (82 atoms): 499 to 10,892 s each on 16 vCPUs (AMD EPYC, Intel Xeon).", "single points in our DFT code, with searches for lower electronic states, by r²SCAN+rVV10, rev-vdW-DF2, RPBE, 5 runs (1 to 82 atoms): 75 to 2,577 s each on 16 vCPUs (AMD EPYC, Intel Xeon, Intel Xeon 6975P-C).", "HSE06+rVV10 single point in our DFT code, started from r²SCAN+rVV10's, with searches for lower electronic states, 4 runs (81 to 82 atoms): 45 to 82 s each on one H100.", "single points in our DFT code, with searches for lower electronic states, by r²SCAN+rVV10 (81 atoms): 265 s on 16 vCPUs (Intel Xeon).", "HSE06+rVV10 single point in our DFT code, started from r²SCAN+rVV10's, with searches for lower electronic states (1 atoms): 18 s on one H200.", "r²SCAN+rVV10 relaxation of the solid metal in our DFT code (2 atoms): 29 s on 8 vCPUs (AMD EPYC)."]}